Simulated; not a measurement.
{"formula": "Cu2GaAlO4", "space_group": "P-3m1", "property": "vacancy", "of": {"defect": "Al vacancy", "charge": 0}, "method": {"name": "r²SCAN supercell, relaxed in a fixed cell", "program": "dft", "known_error": "In 25 pure metals the vacancy's energy was 0.3 eV from the measured one on average and up to 1.1 eV off, and five vacancies other than O's in compounds with a gap were 0.2 to 1.1 eV too low; no alloy or metallic compound was checked, and of magnetic compounds only two oxides, whose O vacancies were 0.3 and 0.9 eV too high."}, "notes": ["It is in a supercell of 96 atoms that repeats every 10.1 Å.", "In the compound the chemical potential of Al is at most its element's, and wherever it is lower, the vacancy costs less by as much.", "Only the neutral defect was calculated, though in a crystal with a gap a charged one may cost less.", "The remaining notes are on the crystal's structure and ground state.", "r²SCAN binds monovalent Cu in oxides too weakly against divalent Cu and the metal, by about 0.1 eV for each Cu atom in our test against measurement. So it makes Cu₂O unstable against CuO and Cu, though the real one is stable.", "r²SCAN puts Cu's and Ag's filled d levels too high, so such a compound's gap is typically 0.8 to 1.5 eV too narrow, and can close."], "caution": "Some of these results are doubtful; see the notes after them.", "structure": {"cell": {"a": 2.905, "c": 11.375}, "sites": [["Cu", "2d", "1/3", "2/3", 0.2534], ["Ga", "1a", 0, 0, 0], ["Al", "1b", 0, 0, 0.5], ["O", "2d", "1/3", "2/3", 0.0905], ["O", "2d", "1/3", "2/3", 0.4167]], "relaxed_in": "r²SCAN", "starting_structure": "a calculated one from the Open Quantum Materials Database"}, "values": {"formation_energy_with_its_atom_put_in_its_element_eV": 8.79, "the_same_with_no_atom_moved_eV": 11.19, "element_as": "fcc Al (space group Fm-3m)", "change_of_net_moment_muB": 3.0}, "ground_state": {"method": "r²SCAN", "program": "dft", "energy_above_hull_meV_per_atom": 10, "magnetic_order": "none"}, "notes_on_the_results": {"notes": ["Relaxing moves the nearest atoms: 6 O by 0.23 Å outwards.", "The crystal's gap in r²SCAN is 1.72 eV, and the vacancy leaves 3.1 electrons in it, about 0.2 eV above the valence band, and 3.0 empty states about 0.3 eV above the valence band.", "Many real oxides, nitrides and halides trap a hole on one or two anions beside a cation's vacancy, and a functional without exact exchange tends to spread it. So such a vacancy's empty levels may lie much deeper in the gap, and nothing here shows that it is a shallow acceptor.", "A learned potential (PET-OMat) gave DFT its first guess, and found no other low minimum by pushing the atoms around this vacancy. Four further starting structures for DFT had a new bond between two of the vacancy's anions, or one anion moved into the empty site. Those gave no clearly lower form."]}, "run_times": {"this_property": ["The learned potential PET-OMat, relaxations of a supercell with a vacancy (95 atoms, 1 defect position): 48 s on 16 vCPUs (AMD EPYC).", "r²SCAN relaxation in a fixed cell, 11 runs (2×2×2 k-mesh): from 20 s (96 atoms, 5 steps) to 2.3 min (95 atoms, 13 steps) on 16 vCPUs (AMD EPYC), summing to 10 min.", "r²SCAN single point, 22 runs (95 atoms, spin-polarised): from 22 s to 81 s (both of those: 2×2×2 k-mesh) on 16 vCPUs (AMD EPYC), summing to 18 min.", "r²SCAN single point, 2 runs (8 atoms): 4 s (324 k-points) and 7 s (96 k-points) on 4 vCPUs (Intel Xeon 6975P-C).", "Together these used 7.9 vCPU-hours.", "Its runs, timed or not, include those on the perfect crystal, but not any shared ones behind its element's energy."]}}